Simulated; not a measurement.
{"formula": "TiAsTe4", "space_group": "C2/m", "property": "plasma frequency and Fermi velocity", "method": {"name": "r²SCAN+rVV10", "program": "The DFT code and BoltzTraP2 26.3.1", "known_error": "In our tests on 28 metals, its plasma frequencies missed the measured ones by 13% in the median and were mostly too high, most of all in the magnets Fe and FeSn, at 1.7 and 2.6 times the measured."}, "notes": ["BoltzTraP2 interpolated the bands from 2684 irreducible k-points. The sums over the Fermi surface are at 300 K, without spin–orbit coupling. The plasma frequency is Drude's, unscreened. All electrons are taken to have one mean free path λ, which isn't calculated. Correlations that make electrons heavier are left out."], "structure": {"cell": {"a": 14.138, "b": 3.784, "c": 7.152, "beta": 118.39}, "sites": [["Ti", "2a", 0, 0, 0], ["As", "2d", 0, 0.5, 0.5], ["Te", "4i", 0.1332, 0, 0.8139], ["Te", "4i", 0.3715, 0, 0.7096]], "relaxed_in": "r²SCAN+rVV10", "starting_structure": "a calculated one from the Alexandria database"}, "values": {"plasma_frequency_eV": 3.17, "rms_fermi_velocity_1e5_m_per_s": 4.95, "resistivity_times_mean_free_path_1e-16_ohm_m2": 26.2, "lowest_plasma_frequency_eV": 2.41, "highest_plasma_frequency_eV": 4.01, "resistivity_times_mean_free_path_along_best_axis_1e-16_ohm_m2": 17.1, "resistivity_times_mean_free_path_along_worst_axis_1e-16_ohm_m2": 41.1}, "ground_state": {"method": "r²SCAN+rVV10", "program": "dft", "energy_above_hull_meV_per_atom": 58, "magnetic_order": "none"}, "notes_on_the_results": {"notes": ["The plasma frequency is 4.01 eV along b, 2.87 at 3° from a and 2.41 at 3° from the normal to the ab plane, with a root mean square of 3.17. On their own k-mesh, these sums have 0.44 states per eV and atom at the Fermi level.", "The resistivity times λ is 17.1 × 10⁻¹⁶ Ω m² along b, 31.4 at 10° from a and 41.1 at 10° from the normal to the ab plane, with a harmonic mean of 26.2."]}, "run_times": {"this_property": ["r²SCAN+rVV10 single point with band energies, 8 runs (6 atoms, 288 k-points): from 8 s (bands at 137 k-points) to 15 s (bands at 1,342 k-points) on 16 vCPUs (AMD EPYC), summing to 84 s.", "BoltzTraP2, band interpolation and Boltzmann transport, 4 runs (6 atoms, 4 bands): from 3 s (137 irreducible k-points) to 39 s (2,684 irreducible k-points) on 4 vCPUs (AMD EPYC), summing to 50 s.", "Together these used 26 vCPU-minutes."]}}